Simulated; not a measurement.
{"formula": "SrClF", "space_group": "P4/nmm", "property": "relaxed structure and ground state", "method": {"name": "RPBE", "program": "dft", "in_general": "The crystal is relaxed with density functional theory in a plane-wave PAW code, using RPBE, a GGA functional, with spin. DFT starts from a learned potential's guess (PET-MAD or PET-OMat) where that lies near the starting structure, and from the starting structure too where the guess goes far. A few collinear magnetic orders are tried wherever a moment survives, and the relaxation keeps the starting symmetry unless such an order lowers it. All this is at 0 K, for perfectly ordered crystals, without zero-point energy, spin–orbit coupling, a Hubbard U or long-range dispersion forces."}, "values": {"volume_Å3_per_atom": 21.73, "density_g_per_cm3": 3.62, "formation_energy_eV_per_atom": -3.138, "band_gap_eV": 5.92, "least_direct_gap_eV": 5.92, "magnetic_order": "none"}, "structure": {"origin_choice": 2, "cell": {"a": 4.249, "c": 7.22}, "sites": [["Sr", "2c", 0.25, 0.25, 0.1985], ["Cl", "2c", 0.25, 0.25, 0.6445], ["F", "2a", 0.75, 0.25, 0]], "relaxed_in": "RPBE", "starting_structure": "a measured one from the Crystallography Open Database", "before_relaxation": {"space_group": "P4/nmm", "origin_choice": 2, "cell": {"a": 4.126, "c": 6.958}, "sites": [["Sr", "2c", 0.25, 0.25, 0.2015], ["Cl", "2c", 0.25, 0.25, 0.6429], ["F", "2a", 0.75, 0.25, 0]]}}, "measured": ["Measured at an unlisted temperature: a = 4.126 Å and c = 6.958 Å (Sauvage, Acta Crystallographica B, 1974; COD 9013892). The relaxed volume is 10.0% larger. In the measured cell, the relaxed fractional coordinates put every atom within 0.03 Å of its measured place."], "notes_on_the_results": {"notes": ["Relaxed SrClF: space group P4/nmm, 6 atoms in the primitive cell, 21.73 Å³ per atom, 3.62 g/cm³", "Neighbours: Sr has 4 F at 2.56 Å and 5 Cl (4 at 3.21 and 1 at 3.22 Å). Cl has 5 Sr (4 at 3.21 and 1 at 3.22 Å). F has 4 Sr at 2.56 Å.", "Formation energy: −3.138 eV per atom, from fcc Sr (space group Fm-3m, ferromagnetic in RPBE, unlike the real metal), Cl₂ molecules and F₂ molecules.", "Magnetism: no moments survive from a start with parallel spins.", "Band gap (RPBE): 5.92 eV, direct, at Γ."]}, "run_times": {"this_calculation": ["RPBE single point, 2 runs (6 atoms): 4 s (72 k-points, spin-polarised) and 5 s (294 k-points) on 4 vCPUs (Intel Xeon).", "RPBE relaxation (6 atoms, 72 k-points, 7 steps): 6 s on 4 vCPUs (Intel Xeon).", "RPBE single point with band energies, 2 runs (6 atoms, 64 k-points): 3 s (bands at 7 k-points) and 5 s (bands at 63 k-points) on 4 vCPUs (Intel Xeon).", "Together these used 92 vCPU-seconds."]}}